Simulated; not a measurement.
{"property": "adsorption energy", "adsorbate": "butanal", "adsorbate_name": "butanal", "adsorbate_formula": "C4H8O", "surface": "TiN(111), with a full layer of NH in the places of the next N", "series": ["Adsorption of aldehydes and ketones on TiN(111), with a full layer of NH in the places of the next N, changing the groups on the carbonyl", "Adsorption of butanal on TiN(111), changing how the surface is ended"], "definition": "The energy of the slab with one adsorbate, less those of the relaxed clean slab and the free adsorbate, so that a negative one means binding. It has no zero-point, thermal or spin–orbit term.", "method": "Plane-wave PAW DFT, with a dipole correction and Gaussian smearing of 0.2 eV, extrapolated to none. r²SCAN+rVV10 relaxed the slabs at a cutoff of 570 eV with a shifted 2×2 mesh, and their energies are single points with a shifted 3×3 mesh. rev-vdW-DF2 and vdW-DF2 each relaxed the lowest structure and its references again, with no search of its own (so a looser form may be lower in it) and with the slab scaled to its own lattice, at 510 eV (570 for vdW-DF2). The free adsorbate is in a box, at Γ with 0.01 eV of smearing, relaxed from a conformer that the learned potential OrbMol chose. The DFT code's cutoffs are the middle of a smooth edge, and its single points have its search for lower electronic states. The slab's runs have no spin.", "slab": "The slab was cut from the bulk crystal, with 7 atomic layers, of which 4 are Ti. The lowest 3 are held at the bulk's places. A held layer of O covers its back. Its cell has 48 Ti, 48 N, 12 H and 12 O, and one adsorbate on one side, which is 1.08 per nm².", "search": "The learned potential PET-MAD with D3 and another learned potential proposed poses from 240 starts and 48 further moves. DFT took a few steps in 10 trials, and went on to relax 4. The search was for the whole molecule, and didn't look for its reactions, whose products may lie much lower. Starts were put in contact, so a barrier may lie between the gas and a structure here.", "known_errors": "This sort of face wasn't checked against measurements. On others r²SCAN+rVV10 mostly bound small adsorbates too strongly, with mean errors of 23% for atoms, radicals and CO on bare metals, 31% for other molecules there and 41% on bare conducting compounds. Against the RPA on its own structures, on Cu, Ru, Mo and TiN, r²SCAN+rVV10 bound molecules more strongly by 0.42 eV on average (44%, in 38 cases), and atoms and radicals by 0.45 eV (12%, in 17). rev-vdW-DF2 did so by 21% and 13%. In 70 random cases, two searches that were at least as thorough as this one differed by over 0.05 eV in five (by up to 1.2 eV, or about 50%), and in a sixth only one of them found a minimum with the molecule whole. So a lower structure is missed in a few per cent or more. In 25 cases, 1.3 to 2 times the area moved the energy by 0.02 eV on average (1%), and 0.19 at most. On ten metallic faces two more held layers moved CO's and O's energies by 0.06 eV on average (2%), and by 0.13 at most.", "notes": ["The full, ordered layer is an idealised ending."], "adsorption_energy_eV": {"r²SCAN+rVV10": -0.51, "rev-vdW-DF2": -0.44, "vdW-DF2": -0.46}, "agreement": "The 3 functionals agree on the sign. They span 0.07 eV, or 14% of r²SCAN+rVV10's value.", "log10_of_the_desorption_rate_per_s": {"about": "Only an estimate, which takes the binding energy for the barrier. Its prefactor of 1e16 per second is assumed, and could be off by two or three powers of ten. Each 0.1 eV of error in the energy is about another, and r²SCAN+rVV10 mostly binds too strongly, so the true rate is probably higher, and may lie outside the range. A reaction may come first.", "150 °C": {"r²SCAN+rVV10": 10, "range_over_the_functionals": [10, 11]}, "300 °C": {"r²SCAN+rVV10": 12, "range_over_the_functionals": [12, 12]}}, "in_r²SCAN+rVV10": {"geometry": {"about": "A bond here is a distance within 0.4 Å of the sum of two covalent radii, or 0.3 Å with H.", "binding": "No atom of it is within bonding distance of the surface. It accepts 1 hydrogen bond.", "hydrogen_bonds_ang": [{"surface N–H···O": 2.26}], "height_of_its_lowest_O_over_the_outermost_N_ang": 2.92, "largest_move_in_the_slab_but_for_H_ang": {"Ti": 0.02}, "shortest_distance_to_its_periodic_images_ang": 5.56}, "parts_of_the_energy_eV": {"straining_the_slab": 0.02, "straining_the_adsorbate": 0.0, "between_its_periodic_images_without_the_slab": -0.01, "joining_the_two_in_those_shapes": -0.52}, "rVV10's_term_within_the_whole_eV": -0.33, "bader_charges_e": {"net_on_the_adsorbate's_atoms": -0.03, "at_its_closest_bonds_before_and_after": {"surface H (which had bonds to 1 N)": [0.35, 0.39], "adsorbate O (which had bonds to 1 C)": [-1.17, -1.18]}}, "dipole_of_the_free_adsorbate_debye": 2.65, "work_function_clean_and_covered_eV": [2.49, 2.39], "other_relaxed_structures": [{"binding": "No atom of it is within bonding distance of the surface, and it has no ordinary hydrogen bond.", "energy_from_the_same_zero_eV": -0.5}], "structure": {"about": "In Å, from the slab's nearest atom, with z along the outward normal.", "cell_ang": [[10.347, 0.0, 0.0], [-5.174, 8.961, 0.0], [0.0, 0.0, 31.0]], "adsorbate": ["C 1.18 -0.08 2.49", "C 0.50 1.26 2.26", "C -1.02 1.16 2.33", "C -1.75 2.45 2.12", "O -1.22 3.52 1.92", "H 2.27 0.01 2.41", "H 0.86 -0.82 1.75", "H 0.95 -0.48 3.48", "H 0.84 1.99 3.00", "H 0.78 1.67 1.28", "H -1.35 0.75 3.29", "H -1.40 0.45 1.57", "H -2.86 2.37 2.17"], "nearest_atoms_of_the_slab": ["H 0.00 0.00 0.00", "H -0.09 3.15 0.00", "H 2.60 1.53 0.01", "H -2.71 1.53 0.00", "H -2.54 4.51 0.01", "H 2.57 -1.48 0.01", "H -2.65 -1.49 0.02", "N -0.03 3.04 -1.01", "H -0.02 -2.97 0.01", "N 2.56 1.54 -1.00", "N -0.03 0.04 -1.01", "N -2.62 1.54 -1.01", "H -5.21 3.02 0.01", "N 2.56 -1.45 -1.01", "H -0.06 5.97 0.01", "Ti 0.83 1.55 -2.06", "N -2.61 4.52 -1.00", "N -2.62 -1.45 -1.00", "H 2.53 4.51 0.01", "N -0.03 -2.94 -1.00", "Ti -1.76 0.05 -2.07", "H 5.13 0.02 0.01", "Ti 0.84 -1.45 -2.08"]}}, "as_the_other_functionals_relaxed_it": {"rev-vdW-DF2": {"lattice_longer_by_percent": 0.1, "distance_from_its_C_to_H_ang": 2.53}, "vdW-DF2": {"lattice_longer_by_percent": 2.5, "binding": "No atom of it is within bonding distance of the surface, and it has no ordinary hydrogen bond.", "distance_from_its_O_to_H_ang": 2.38}}, "orbital_levels_from_the_vacuum_eV": {"about": "An empty level within 1.2 eV of the vacuum is left out.", "r²SCAN+rVV10": {"free_adsorbate": {"highest_filled": -6.1, "lowest_empty": -1.57}}}, "runs_below": "They are those on the slab with its adsorbate, and any that ran out of memory. The references' had like inputs, and are left out with their warnings. The first steps were stopped after six on purpose, which the DFT code can call a failure.", "run_times": ["relaxations with a learned potential, and not DFT (133 atoms): 60 s on one shared H100.", "search for poses with the learned potential PET-MAD-S 1.6.0 and D3 (133 atoms): 1,213 s on 16 vCPUs (Intel Xeon).", "r²SCAN+rVV10 first steps from several poses in the DFT code, 3 runs (133 atoms): 651 to 1,539 s each on 8 vCPUs (AMD EPYC, Intel Xeon).", "r²SCAN+rVV10 relaxation, 4 runs (133 atoms): 160 to 601 s each on 8 vCPUs (AMD EPYC, Intel Xeon).", "run in the DFT code that needed more memory, 2 runs: 398 to 705 s each on 8 vCPUs (AMD EPYC).", "r²SCAN+rVV10 single point (133 atoms): 642 s on 16 vCPUs (AMD EPYC).", "r²SCAN+rVV10 single point, 3 runs (133 atoms): 430 to 892 s each on 8 vCPUs (AMD EPYC, Intel Xeon).", "rev-vdW-DF2 relaxation (133 atoms): 522 s on 8 vCPUs (AMD EPYC).", "rev-vdW-DF2 single point (133 atoms): 363 s on 8 vCPUs (AMD EPYC).", "vdW-DF2 relaxation (133 atoms): 788 s on 8 vCPUs (AMD EPYC).", "vdW-DF2 single point (133 atoms): 253 s on 16 vCPUs (Intel Xeon)."]}